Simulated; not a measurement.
{"formula": "La6Si11", "space_group": "P2_1/c", "property": "electric field gradients and quadrupole couplings", "method": {"name": "r²SCAN", "program": "dft", "known_error": "In our tests on 74 crystals, 83 quadrupole couplings of various elements lay typically 10% from the measured ones, and within 25% four times in five, though small ones can be far off."}, "notes": ["The gradients are for atoms at rest. Vzz is the tensor's principal value of largest size. A coupling is the size of eQVzz/h, for the isotope's tabulated quadrupole moment Q (Stone, IAEA, INDC(NDS)-0833, 2021). A site's number counts its element's sites in the structure's order."], "caution": "Some of these results are doubtful; see the notes after them.", "values": {"sites": {"La1": {"Vzz_1e21_V_per_m2": 1.86, "asymmetry": 0.79, "Vzz_axis": "at 24° to its shortest bond (to Si)", "isotope": "139La", "quadrupole_coupling_size_MHz": 9.27, "highest_NQR_line_MHz": 1.85}, "La2": {"Vzz_1e21_V_per_m2": -1.73, "asymmetry": 0.13, "Vzz_axis": "at 21° to its shortest bond (to Si)", "isotope": "139La", "quadrupole_coupling_size_MHz": 8.61, "highest_NQR_line_MHz": 1.84}, "La3": {"Vzz_1e21_V_per_m2": -3.31, "asymmetry": 0.42, "Vzz_axis": "at 71° to its shortest bond (to Si)", "isotope": "139La", "quadrupole_coupling_size_MHz": 16.5, "highest_NQR_line_MHz": 3.47}, "La4": {"Vzz_1e21_V_per_m2": -2.3, "asymmetry": 0.71, "Vzz_axis": "at 43° to its shortest bond (to Si)", "isotope": "139La", "quadrupole_coupling_size_MHz": 11.5, "highest_NQR_line_MHz": 2.33}, "La5": {"Vzz_1e21_V_per_m2": -2.23, "asymmetry": 0.8, "Vzz_axis": "at 64° to its shortest bond (to Si)", "isotope": "139La", "quadrupole_coupling_size_MHz": 11.1, "highest_NQR_line_MHz": 2.22}, "La6": {"Vzz_1e21_V_per_m2": -2.49, "asymmetry": 0.59, "Vzz_axis": "at 58° to its shortest bond (to Si)", "isotope": "139La", "quadrupole_coupling_size_MHz": 12.4, "highest_NQR_line_MHz": 2.56}, "Si1": {"Vzz_1e21_V_per_m2": 3.35, "asymmetry": 0.48}, "Si2": {"Vzz_1e21_V_per_m2": -3.81, "asymmetry": 0.42}, "Si3": {"Vzz_1e21_V_per_m2": 2.88, "asymmetry": 0.82}, "Si4": {"Vzz_1e21_V_per_m2": -2.42, "asymmetry": 0.9}, "Si5": {"Vzz_1e21_V_per_m2": -3.53, "asymmetry": 0.64}, "Si6": {"Vzz_1e21_V_per_m2": -3.2, "asymmetry": 0.33}, "Si7": {"Vzz_1e21_V_per_m2": -3.69, "asymmetry": 0.52}, "Si8": {"Vzz_1e21_V_per_m2": -3.9, "asymmetry": 0.47}, "Si9": {"Vzz_1e21_V_per_m2": -3.38, "asymmetry": 0.66}, "Si10": {"Vzz_1e21_V_per_m2": -3.26, "asymmetry": 0.76}, "Si11": {"Vzz_1e21_V_per_m2": -4.22, "asymmetry": 0.35}}}, "structure": {"cell": {"a": 8.552, "b": 13.957, "c": 15.489, "beta": 123.5}, "sites": [["La", "4e", 0.0417, 0.1215, 0.1672], ["La", "4e", 0.1244, 0.6258, 0.0005], ["La", "4e", 0.2078, 0.1275, 0.8333], ["La", "4e", 0.2912, 0.629, 0.6676], ["La", "4e", 0.3749, 0.1265, 0.5005], ["La", "4e", 0.4572, 0.6209, 0.3332], ["Si", "4e", 0.0402, 0.5406, 0.1658], ["Si", "4e", 0.1209, 0.2083, 0.9954], ["Si", "4e", 0.1276, 0.0401, 0.0032], ["Si", "4e", 0.2066, 0.5447, 0.8373], ["Si", "4e", 0.2049, 0.7133, 0.8291], ["Si", "4e", 0.2859, 0.0452, 0.6667], ["Si", "4e", 0.2907, 0.2132, 0.6644], ["Si", "4e", 0.3727, 0.7084, 0.4986], ["Si", "4e", 0.3742, 0.5403, 0.5001], ["Si", "4e", 0.4573, 0.0338, 0.3333], ["Si", "4e", 0.4585, 0.2034, 0.3335]], "relaxed_in": "r²SCAN", "starting_structure": "a guess, made by putting other elements into another crystal's structure, and relaxing or resizing it with learned potentials"}, "ground_state": {"method": "r²SCAN", "program": "dft", "energy_above_hull_meV_per_atom": 0, "magnetic_order": "none"}, "notes_on_the_results": {"notes": ["At Si1, Si2, Si3, Si4, Si5, Si6, Si7, Si8, Si9, Si10 and Si11, a coarser mesh of k-points may change the gradient by up to a quarter, or by 0.04 × 10²¹ V/m² where it is small.", "Where the asymmetry is near 1, Vzz's sign and axis say little."]}, "run_times": {"this_property": ["r²SCAN single point with electric field gradients, 2 runs (68 atoms): 90 s (45 k-points) and 2.1 min (72 k-points) on 16 vCPUs (Intel Xeon)."]}}